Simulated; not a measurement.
{"material": "Pnma GeSe(100) on R-3m RbYS₂(11-20)", "family": "junctions of semiconductors and insulators", "design": {"substrate": "RbYS2", "film": "GeSe", "fit": 1}, "method": "One abrupt interface between two stoichiometric slabs in vacuum, at 0 K, with the film strained to the substrate. Indices are on the axes of each space group's standard setting. Each crystal was relaxed beforehand in r²SCAN+rVV10 in VASP. The learned potential PET-MAD ranked its faces and endings, and with D3 chose the arrangement, and but for magnetic metals and some other magnets set the film's thinning and inner displacements and each slab's far face, which DFT holds as they are. r²SCAN+rVV10 in our DFT code (PAW, 480 eV, dipole correction) relaxed up to 6 Å on each side of the interface, and the same atoms of each slab alone, for up to three pairs of endings. The values are those of the pair with the highest work of separation less the cost of its two cuts, which is the potential's less what the bare slabs gain in DFT. Band edges are those of the unstrained bulk crystals in HSE06, plus any spin–orbit shift from r²SCAN in VASP, lined up by the atoms' potentials in each slab's middle, and followed to the interface along any field there.", "check_against_measurements": {"summary": "The valence offsets were compared with published measurements on 103 pairs, whatever face was measured, and the conduction offsets on 40, many of them derived from measured gaps. They were 0.91 and 0.93 eV off (root mean square). Half of the valence offsets were within 0.38 eV, but 19 missed by over 1 eV, and the worst by 3.9 eV. Sorted afterwards, those with a face that is said to be made neutral by a partly filled plane, or with a warning of a field, did no better than predicting no change, and those with a gap of over 6 eV were about 1.2 eV off. The work and the dipole are unchecked. About a fifth of the library was added after this comparison: most of its magnets, ordered alloys and semimetals, every crystal of over 24 atoms, and those with Pr, Nd or a noble gas.", "properties": {"valence offset": {"bar": "missed, with a mean error in a change of 0.92 eV, against a bar of 0.35 and 1.76 for predicting no change", "least_change_taken_as_resolved": "0.95 eV"}, "conduction offset": {"bar": "missed, with a mean error in a change of 0.70 eV, against a bar of 0.35 and 1.42 for predicting no change", "least_change_taken_as_resolved": "0.95 eV"}}}, "known_limit": "Our DFT code often warns that a k-mesh, which is shifted off Γ, lacks the crystal's symmetry. For 107 bulk crystals with that warning, the HSE06 gaps were within 0.1 eV of VASP's. Its effect on the slabs is untested.", "warnings": ["Nothing tests how far the two crystals would react in time, or whether this interface could be grown. Other faces, endings or oxygen contents can give very different values."], "caution": "Some of these results are doubtful; see the notes after them.", "substrate": {"formula": "RbYS2", "space_group": "R-3m", "lattice_lengths_A": [4.047, 4.047, 22.85], "face": "(11-20)", "cells_in_the_ending": 1, "outer_planes_before_relaxing": "RbYS₂, RbYS₂ at 2.0 Å", "on_the_relaxed_bare_face": "each element's outermost atom lies at a depth of 0.0 Å for Rb, 0.3 Å for S and 0.7 Å for Y", "hse06_gap_eV": 3.22, "r2scan_rvv10_gap_without_spin_orbit_coupling_eV": 2.65, "spin_orbit_coupling_included": true, "bare_ionisation_energy_eV": 5.28, "bare_electron_affinity_eV": 2.06}, "film": {"formula": "GeSe", "space_group": "Pnma", "lattice_lengths_A": [10.904, 3.785, 4.571], "face": "(100)", "cells_in_the_ending": 1, "outer_planes_before_relaxing": "GeSe, GeSe at 2.6 Å", "on_the_relaxed_bare_face": "each element's outermost atom lies at a depth of 0.0 Å for Ge and 0.2 Å for Se", "note": "The lattice lengths are the unstrained crystal's, and the bare levels the strained film's.", "hse06_gap_eV": 1.33, "r2scan_rvv10_gap_without_spin_orbit_coupling_eV": 1.04, "spin_orbit_coupling_included": true, "bare_ionisation_energy_eV": 5.01, "bare_electron_affinity_eV": 3.68}, "fit": "6 cells of GeSe(100) on 2 of RbYS₂(11-20), with [02-1] along [2-201], in 106.8 Å² and 192 atoms; the film is strained by +2.2% and +0.6% in the plane and −0.7% along its normal", "values": {"valence_offset_eV": 1.43, "conduction_offset_eV": -0.46, "work_of_separation_J_per_m2": 0.49, "shortest_distance_across_A": 2.39, "interface_dipole_eV": 1.16, "alignment": "straddling (type I), with the lower conduction edge in GeSe and the higher valence edge in GeSe"}, "standard_errors": {}, "definitions": {"valence_offset_eV": "The film's valence edge less the substrate's.", "conduction_offset_eV": "The film's conduction edge less the substrate's.", "work_of_separation_J_per_m2": "The energy to part the interface into two relaxed slabs, with the film still strained.", "shortest_distance_across_A": "The shortest distance between an atom of the substrate and one of the film.", "interface_dipole_eV": "How far joining raises the film's levels against the substrate's, from where a common vacuum level puts them."}, "search": ["the learned potential PET-MAD, with D3's dispersion, relaxed 32 placings, and has a work of separation of 0.51 J/m² for this one", "RbYS₂ ends, before relaxing and in one cell of its face, in RbYS₂, RbYS₂ at 2.0 Å", "GeSe ends, before relaxing and in one cell of its face, in GeSe, GeSe at 2.6 Å"], "other_endings": [], "bonding": "shortest distance across 2.39 Å (Ge–S, the film's atom first); contacts within 1.17 times their covalent radii and 0.7 Å of both atoms' shortest: Ge–S 1.9 per nm² at 2.39–2.48 Å, Se–Y 1.9 per nm² at 3.02–3.08 Å, Se–Rb 2.8 per nm² at 3.24–3.50 Å, Ge–Y 0.9 per nm² at 3.25 Å, Ge–Rb 1.9 per nm² at 3.28–3.73 Å", "structure": {"cell_A": [[-4.674, 7.617, 0.0], [-9.347, -7.617, 0.0], [0.0, 0.0, 57.6]], "symbols": "Rb Y S S Rb Y S S Rb Y S S Rb Y S S Rb Y S S Rb Y S S Rb Y S S Rb Y S S Rb Y S S Rb Y S S Rb Y S S Rb Y S S Rb Y S S Rb Y S S Rb Y S S Rb Y S S Rb Y S S Rb Y S S Ge Se Se Ge Ge Se Se Ge Ge Se Se Ge Ge Se Se Ge Ge Se Se Ge Ge Se Se Ge Ge Se Se Ge Ge Se Se Ge Ge Se Se Ge Ge Se Se Ge Ge Se Se Ge Ge Se Se Ge Ge Se Se Ge Ge Se Se Ge Ge Se Se Ge Ge Se Se Ge Ge Se Se Ge Ge Se Se Ge Ge Se Se Ge Ge Se Se Ge Ge Se Se Ge Ge Se Se Ge Ge Se Se Ge Ge Se Se Ge Ge Se Se Ge Ge Se Se Ge Ge Se Se Ge Ge Se Se Ge Ge Se Se Ge Ge Se Se Ge", "substrate_atoms": 72, "positions_from_the_learned_potential_A": [[-7.01, 0.0, 6.87], [-11.68, -3.8, 7.57], [-4.49, 2.41, 7.15], [-9.52, -2.4, 7.15], [-10.51, 0.0, 9.12], [-8.18, -3.81, 9.07], [-10.46, -5.36, 9.26], [-3.56, 5.37, 9.25], [-7.01, -0.0, 11.26], [-11.68, -3.81, 11.31], [-4.66, 2.36, 11.23], [-9.35, -2.36, 11.23], [-10.52, -0.0, 13.26], [-8.18, -3.81, 13.26], [-10.52, -5.28, 13.26], [-3.51, 5.28, 13.26], [-7.01, -0.0, 15.29], [-2.34, 3.81, 15.29], [-4.67, 2.33, 15.29], [-9.35, -2.33, 15.29], [-10.52, -0.0, 17.31], [-8.18, -3.81, 17.31], [-10.52, -5.28, 17.31], [-3.51, 5.28, 17.31], [-7.01, -0.0, 19.35], [-2.37, 3.82, 19.33], [-4.68, 2.35, 19.34], [-9.38, -2.3, 19.29], [-10.59, 0.04, 21.48], [-8.19, -3.8, 21.25], [-10.5, -5.28, 21.33], [-3.5, 5.32, 21.45], [-6.68, -0.07, 23.48], [-11.62, -3.85, 23.32], [-4.45, 2.32, 23.27], [-9.32, -2.28, 23.19], [-9.35, -7.61, 6.87], [-4.67, -3.8, 7.57], [-6.83, -5.21, 7.15], [-7.18, 5.22, 7.15], [-3.5, 0.0, 9.12], [-5.84, 3.81, 9.07], [-8.13, 2.25, 9.26], [-5.89, -2.25, 9.25], [-14.02, -0.0, 11.26], [-4.67, -3.81, 11.31], [-7.0, -5.26, 11.23], [-7.02, 5.26, 11.23], [-3.51, -0.0, 13.26], [-5.84, 3.81, 13.26], [-8.18, 2.33, 13.26], [-5.84, -2.33, 13.26], [-0.0, -0.0, 15.29], [-4.67, -3.81, 15.29], [-7.01, -5.28, 15.29], [-7.01, 5.28, 15.29], [-3.51, -0.0, 17.31], [-5.84, 3.81, 17.31], [-8.18, 2.33, 17.31], [-5.84, -2.33, 17.31], [-4.67, 7.59, 19.35], [-9.32, 3.8, 19.3], [-6.99, -5.3, 19.3], [-7.0, 5.25, 19.36], [-3.48, -0.02, 21.36], [-5.81, 3.79, 21.5], [-8.18, 2.25, 21.41], [-5.83, -2.35, 21.33], [-0.28, 0.03, 23.5], [-9.39, 3.74, 23.22], [-7.13, -5.16, 23.33], [-7.24, 5.22, 23.36], [-10.11, 2.95, 50.73], [-7.14, -2.77, 50.5], [-9.5, 2.95, 48.27], [-7.79, 4.85, 48.04], [-6.66, -4.66, 45.26], [-4.97, -2.76, 44.98], [-7.3, 2.95, 42.78], [-4.32, -2.75, 42.49], [-10.14, 2.94, 39.85], [-7.16, -2.77, 39.56], [-9.49, 2.94, 37.37], [-7.8, 4.84, 37.08], [-6.66, -4.66, 34.43], [-4.97, -2.76, 34.15], [-7.3, 2.95, 31.95], [-4.32, -2.75, 31.66], [-5.62, -4.43, 28.93], [-7.31, -2.74, 28.48], [-9.32, 3.12, 26.19], [-7.48, 4.99, 26.2], [-5.43, -0.86, 50.73], [-7.14, 1.04, 50.5], [-4.82, -0.86, 48.27], [-3.12, 1.04, 48.04], [-6.66, -0.85, 45.26], [-4.97, 1.05, 44.98], [-2.63, -0.86, 42.78], [-4.32, 1.05, 42.49], [-5.47, -0.87, 39.85], [-7.16, 1.04, 39.56], [-4.82, -0.87, 37.37], [-3.13, 1.03, 37.08], [-6.66, -0.85, 34.43], [-4.97, 1.05, 34.15], [-2.63, -0.86, 31.95], [-4.32, 1.05, 31.66], [-5.63, -0.94, 28.83], [-7.34, 1.03, 28.71], [-4.88, -0.92, 26.34], [-3.33, 1.03, 26.12], [-10.11, -0.86, 50.73], [-11.82, 1.04, 50.5], [-9.5, -0.86, 48.27], [-7.79, 1.04, 48.04], [-11.33, -0.85, 45.26], [-9.64, 1.05, 44.98], [-7.3, -0.86, 42.78], [-9.0, 1.05, 42.49], [-10.14, -0.87, 39.85], [-11.83, 1.04, 39.56], [-9.49, -0.87, 37.37], [-7.8, 1.03, 37.08], [-11.33, -0.85, 34.43], [-9.64, 1.05, 34.15], [-7.3, -0.86, 31.95], [-9.0, 1.05, 31.66], [-10.18, -0.87, 28.87], [-11.86, 1.13, 28.79], [-9.83, -0.7, 26.39], [-7.92, 1.04, 26.3], [-5.43, 6.76, 50.73], [-2.47, 1.04, 50.5], [-4.82, 6.76, 48.27], [-12.46, 1.04, 48.04], [-1.99, -0.85, 45.26], [-9.64, -6.57, 44.98], [-11.98, -0.86, 42.78], [-9.0, -6.56, 42.49], [-5.47, 6.75, 39.85], [-2.48, 1.04, 39.56], [-4.82, 6.75, 37.37], [-12.47, 1.03, 37.08], [-1.99, -0.85, 34.43], [-9.64, -6.57, 34.15], [-11.98, -0.86, 31.95], [-9.0, -6.56, 31.66], [-5.54, 6.78, 29.08], [-2.5, 1.07, 28.56], [-4.7, 6.75, 26.6], [-11.98, 0.83, 26.33], [-10.11, -4.67, 50.73], [-11.82, -2.77, 50.5], [-9.5, -4.67, 48.27], [-7.79, -2.77, 48.04], [-1.99, 2.95, 45.26], [-9.64, -2.76, 44.98], [-7.3, -4.67, 42.78], [-9.0, -2.75, 42.49], [-10.14, -4.68, 39.85], [-11.83, -2.77, 39.56], [-9.49, -4.67, 37.37], [-7.8, -2.78, 37.08], [-1.99, 2.95, 34.43], [-9.64, -2.76, 34.15], [-7.3, -4.67, 31.95], [-9.0, -2.75, 31.66], [-10.07, -4.71, 28.25], [-11.83, -2.87, 28.5], [-9.93, -4.84, 25.64], [-8.03, -3.41, 24.86], [-5.43, 2.95, 50.73], [-7.14, 4.85, 50.5], [-4.82, 2.95, 48.27], [-3.12, 4.85, 48.04], [-6.66, 2.95, 45.26], [-4.97, 4.85, 44.98], [-2.63, 2.95, 42.78], [-4.32, 4.86, 42.49], [-5.47, 2.94, 39.85], [-7.16, 4.85, 39.56], [-4.82, 2.94, 37.37], [-3.13, 4.84, 37.08], [-6.66, 2.95, 34.43], [-4.97, 4.85, 34.15], [-2.63, 2.95, 31.95], [-4.32, 4.86, 31.66], [-5.57, 2.94, 29.05], [-7.2, 4.88, 28.85], [-5.05, 2.92, 26.56], [-3.34, 4.74, 26.18]], "relaxed_positions_A": [[-7.01, 0.0, 6.87], [-11.68, -3.8, 7.57], [-4.49, 2.41, 7.15], [-9.52, -2.4, 7.15], [-10.51, 0.0, 9.12], [-8.18, -3.81, 9.07], [-10.46, -5.36, 9.26], [-3.56, 5.37, 9.25], [-7.01, -0.0, 11.26], [-11.68, -3.81, 11.31], [-4.66, 2.36, 11.23], [-9.35, -2.36, 11.23], [-10.52, 0.0, 13.26], [-8.18, -3.81, 13.26], [-10.52, -5.28, 13.26], [-3.51, 5.28, 13.26], [-7.01, 0.0, 15.29], [-2.34, 3.81, 15.29], [-4.67, 2.33, 15.29], [-9.35, -2.33, 15.29], [-10.52, 0.0, 17.31], [-8.18, -3.81, 17.31], [-10.52, -5.28, 17.31], [-3.51, 5.28, 17.31], [-7.01, -0.0, 19.35], [-2.36, 3.81, 19.32], [-4.68, 2.35, 19.34], [-9.38, -2.31, 19.29], [-10.59, 0.04, 21.48], [-8.19, -3.8, 21.25], [-10.48, -5.29, 21.32], [-3.49, 5.32, 21.44], [-6.7, -0.06, 23.48], [-11.62, -3.87, 23.29], [-4.46, 2.32, 23.26], [-9.32, -2.29, 23.19], [-9.35, -7.61, 6.87], [-4.67, -3.8, 7.57], [-6.83, -5.21, 7.15], [-7.18, 5.22, 7.15], [-3.5, 0.0, 9.12], [-5.84, 3.81, 9.07], [-8.13, 2.25, 9.26], [-5.89, -2.25, 9.25], [-14.02, -0.0, 11.26], [-4.67, -3.81, 11.31], [-7.0, -5.26, 11.23], [-7.02, 5.26, 11.23], [-3.51, 0.0, 13.26], [-5.84, 3.81, 13.26], [-8.18, 2.33, 13.26], [-5.84, -2.33, 13.26], [0.0, 0.0, 15.29], [-4.67, -3.81, 15.29], [-7.01, -5.28, 15.29], [-7.01, 5.28, 15.29], [-3.51, 0.0, 17.31], [-5.84, 3.81, 17.31], [-8.18, 2.33, 17.31], [-5.84, -2.33, 17.31], [-4.67, 7.59, 19.35], [-9.32, 3.8, 19.3], [-6.99, -5.3, 19.3], [-7.0, 5.25, 19.34], [-3.47, -0.03, 21.36], [-5.81, 3.79, 21.48], [-8.18, 2.25, 21.4], [-5.83, -2.35, 21.33], [-0.24, 0.02, 23.51], [-9.35, 3.76, 23.2], [-7.12, -5.14, 23.34], [-7.21, 5.22, 23.33], [-10.13, 2.96, 50.69], [-7.17, -2.75, 50.46], [-9.52, 2.96, 48.24], [-7.82, 4.87, 48.0], [-6.69, -4.65, 45.23], [-4.99, -2.75, 44.94], [-7.33, 2.96, 42.75], [-4.35, -2.74, 42.46], [-10.17, 2.95, 39.81], [-7.18, -2.75, 39.52], [-9.52, 2.96, 37.34], [-7.83, 4.85, 37.04], [-6.69, -4.65, 34.4], [-4.99, -2.75, 34.11], [-7.33, 2.96, 31.92], [-4.35, -2.74, 31.63], [-5.65, -4.42, 28.96], [-7.34, -2.73, 28.5], [-9.34, 3.14, 26.22], [-7.56, 5.03, 26.29], [-5.46, -0.85, 50.69], [-7.17, 1.06, 50.46], [-4.85, -0.85, 48.24], [-3.14, 1.06, 48.0], [-6.69, -0.84, 45.23], [-4.99, 1.06, 44.94], [-2.66, -0.85, 42.75], [-4.35, 1.07, 42.46], [-5.49, -0.86, 39.81], [-7.18, 1.05, 39.52], [-4.85, -0.85, 37.34], [-3.15, 1.04, 37.04], [-6.69, -0.84, 34.4], [-4.99, 1.06, 34.11], [-2.66, -0.85, 31.92], [-4.35, 1.07, 31.63], [-5.66, -0.92, 28.86], [-7.34, 1.05, 28.72], [-4.92, -0.91, 26.37], [-3.32, 1.03, 26.14], [-10.13, -0.85, 50.69], [-11.84, 1.06, 50.46], [-9.52, -0.85, 48.24], [-7.82, 1.06, 48.0], [-11.36, -0.84, 45.23], [-9.67, 1.06, 44.94], [-7.33, -0.85, 42.75], [-9.02, 1.07, 42.46], [-10.17, -0.86, 39.81], [-11.86, 1.05, 39.52], [-9.52, -0.85, 37.34], [-7.83, 1.04, 37.04], [-11.36, -0.84, 34.4], [-9.67, 1.06, 34.11], [-7.33, -0.85, 31.92], [-9.02, 1.07, 31.63], [-10.17, -0.88, 28.89], [-11.85, 1.14, 28.82], [-9.83, -0.67, 26.39], [-7.93, 1.05, 26.31], [-5.46, 6.77, 50.69], [-2.5, 1.06, 50.46], [-4.85, 6.77, 48.24], [-12.49, 1.06, 48.0], [-2.01, -0.84, 45.23], [-9.67, -6.56, 44.94], [-12.0, -0.85, 42.75], [-9.02, -6.55, 42.46], [-5.49, 6.76, 39.81], [-2.51, 1.05, 39.52], [-4.85, 6.77, 37.34], [-12.5, 1.04, 37.04], [-2.01, -0.84, 34.4], [-9.67, -6.56, 34.11], [-12.0, -0.85, 31.92], [-9.02, -6.55, 31.63], [-5.53, 6.8, 29.1], [-2.49, 1.06, 28.59], [-4.67, 6.77, 26.62], [-11.98, 0.83, 26.35], [-10.13, -4.65, 50.69], [-11.84, -2.75, 50.46], [-9.52, -4.65, 48.24], [-7.82, -2.75, 48.0], [-2.01, 2.97, 45.23], [-9.67, -2.75, 44.94], [-7.33, -4.66, 42.75], [-9.02, -2.74, 42.46], [-10.17, -4.66, 39.81], [-11.86, -2.75, 39.52], [-9.52, -4.66, 37.34], [-7.83, -2.77, 37.04], [-2.01, 2.97, 34.4], [-9.67, -2.75, 34.11], [-7.33, -4.66, 31.92], [-9.02, -2.74, 31.63], [-10.05, -4.72, 28.22], [-11.8, -2.87, 28.52], [-9.99, -4.86, 25.62], [-8.06, -3.42, 24.86], [-5.46, 2.96, 50.69], [-7.17, 4.87, 50.46], [-4.85, 2.96, 48.24], [-3.14, 4.87, 48.0], [-6.69, 2.97, 45.23], [-4.99, 4.87, 44.94], [-2.66, 2.96, 42.75], [-4.35, 4.88, 42.46], [-5.49, 2.95, 39.81], [-7.18, 4.86, 39.52], [-4.85, 2.96, 37.34], [-3.15, 4.85, 37.04], [-6.69, 2.97, 34.4], [-4.99, 4.87, 34.11], [-2.66, 2.96, 31.92], [-4.35, 4.88, 31.63], [-5.57, 2.94, 29.07], [-7.21, 4.9, 28.87], [-5.03, 2.92, 26.57], [-3.33, 4.74, 26.19]], "largest_force_eV_per_A": 0.045}, "notes_on_the_results": {"warnings": ["The joined cell has rearranged, moving an atom of Ge in GeSe by 1.5 Å, and another search could end elsewhere.", "The crystals have begun to react or mix, and the values include that. These atoms have lost at least half of their shortest bonds to their own crystal, and are bonded to the other: 1 Ge of GeSe (from Se to S).", "The calculated cell of GeSe differs in shape from its measured one by over 5%, so the fit and the strains may not be the real crystal's."]}, "run_times": ["structure search with the learned potential PET-MAD and D3 (192 atoms): 314 s on 16 vCPUs (AMD EPYC).", "r²SCAN+rVV10 potentials and edges of a bulk crystal in our DFT code, 2 runs (4 to 8 atoms): 6 to 7 s each on 16 vCPUs (AMD EPYC, Intel Xeon).", "HSE06 band edges of a bulk crystal in our DFT code, 2 runs (4 to 8 atoms): 7 to 10 s each on 16 vCPUs (AMD EPYC).", "r²SCAN+rVV10 relaxation of a slab in our DFT code, 3 runs (72 to 192 atoms): 34 to 319 s each on 16 vCPUs (AMD EPYC).", "r²SCAN+rVV10 single point of a slab in our DFT code (192 atoms): 426 s on 60 vCPUs (AMD EPYC).", "r²SCAN+rVV10 single point of a slab in our DFT code, 2 runs (72 to 120 atoms): 66 to 144 s each on 16 vCPUs (AMD EPYC, Intel Xeon)."]}